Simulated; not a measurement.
{"formula": "NiBr2", "space_group": "R-3m", "property": "infrared spectrum", "method": {"name": "r²SCAN+U+rVV10 (U = 2.4 eV on Ni), from the harmonic vibrations at Γ and the Born charges, with those charges from Berry phases, and with the electronic permittivity in HSE06", "program": "dft", "known_error": "In our tests of r²SCAN on 200 measured infrared and Raman lines of 41 crystals, half of the frequencies were within 1.6% and nine in ten within 7%, soft ones worst, but no intensity was compared with a measurement; none of those tests was on a magnet."}, "notes": ["In our tests HSE06's electronic permittivity was 5% below the measured one in MnO, and 7 to 25% below PBEsol+U's in four oxides.", "By symmetry, the optical modes are A1g + Eg, seen in Raman spectra alone; and A2u + Eu, seen in infrared spectra alone.", "Only a few kinds of bond are examined in naming a mode's motion, so it may also stretch others.", "The lines are at their harmonic, transverse frequencies. Stability away from Γ wasn't calculated. Intensities are areas, averaged over directions and for a mole of the formula as it's written. A relative one has the largest as 100, and is null where symmetry forbids the line. Brackets give the direction of the field that is absorbed. Only the main shares of the kinetic energy are given.", "The remaining notes are on the crystal's structure and ground state.", "In our tests on five chlorides and bromides, the gap in r²SCAN with a U was up to 1.5 eV too narrow.", "r²SCAN+U+rVV10 can choose the wrong magnetic order, or give one to a crystal that really has none."], "values": {"infrared_active_lines": 2, "strongest_line_cm-1": 178, "its_intensity_km_per_mol": 221, "total_intensity_km_per_mol": 246, "highest_polar_longitudinal_frequency_cm-1": 237, "lines": [{"frequency_cm-1": 106, "symmetry": "Eg", "relative_intensity": null, "raman_active": true, "kinetic_energy": "Br 100%"}, {"frequency_cm-1": 171, "symmetry": "A1g", "relative_intensity": null, "raman_active": true, "kinetic_energy": "Br 100%"}, {"frequency_cm-1": 178, "symmetry": "Eu (⊥ c)", "relative_intensity": 100, "raman_active": false, "kinetic_energy": "Ni 73%, Br 27%", "motion": "stretches Ni–Br"}, {"frequency_cm-1": 226, "symmetry": "A2u (∥ c)", "relative_intensity": 11, "raman_active": false, "kinetic_energy": "Ni 73%, Br 27%", "motion": "stretches Ni–Br"}]}, "structure": {"cell": {"a": 3.658, "c": 18.377}, "sites": [["Ni", "3a", 0, 0, 0], ["Br", "6c", 0, 0, 0.2554]], "relaxed_in": "r²SCAN+U+rVV10 (U = 2.4 eV on Ni)", "starting_structure": "a measured one from the Crystallography Open Database"}, "ground_state": {"method": "r²SCAN+U+rVV10", "program": "dft", "energy_above_hull_meV_per_atom": 0, "magnetic_order": "antiferromagnetic"}, "notes_on_the_results": {"notes": ["The Born charges, as means over directions and each element's atoms, are 1.82 for Ni and −0.91 for Br. A line's dipole needn't follow from the mean Born charges, since their principal values run from 1.05 to 2.21 for Ni and from −1.10 to −0.53 for Br."]}, "run_times": {"this_property": ["r²SCAN+U+rVV10 finite-difference Γ-point phonons with their ground state (6 atoms, 121 k-points, spin-polarised): 23 s on 16 vCPUs (AMD EPYC).", "r²SCAN+U+rVV10 single point with Berry-phase polarisation (6 atoms, 8×8×8 k-mesh, spin-polarised): 12 s on 4 vCPUs (AMD EPYC).", "r²SCAN+U+rVV10 single point with Berry-phase polarisation, 3 runs (6 atoms, 8×8×8 k-mesh, spin-polarised): 19 to 22 s each on 16 vCPUs (AMD EPYC), summing to 61 s.", "HSE06 single point (6 atoms, 49 k-points, spin-polarised): 12 s on 16 vCPUs (AMD EPYC).", "HSE06 DFPT permittivity and Born charges with their ground state (6 atoms, 49 k-points, further k-points of its own for the field's response, spin-polarised): 1.8 min on 16 vCPUs (AMD EPYC).", "Together these used 54 vCPU-minutes."]}}